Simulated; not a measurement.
{"formula": "Pd2Ag5Au2", "space_group": "P-1", "property": "electric field gradients and quadrupole couplings", "method": {"name": "r²SCAN", "program": "our DFT code", "known_error": "These runs use's own PAW data, which differ from the ground state's."}, "notes": ["The gradients are for atoms at rest. Vzz is the tensor's principal value of largest size. A coupling is the size of eQVzz/h, for the isotope's tabulated quadrupole moment Q (Stone, IAEA, INDC(NDS)-0833, 2021). A site's number counts its element's sites in the structure's order.", "Spin–orbit coupling is left out, which can move the gradients at and beside Au. In our tests it moved some heavy elements' by next to nothing, and Bi's in Bi₂Se₃ by over half."], "caution": "Some of these results are doubtful; see the notes after them.", "structure": {"cell": {"a": 4.973, "b": 4.976, "c": 7.584, "alpha": 109.22, "beta": 89.81, "gamma": 120}, "sites": [["Pd", "2i", 0.2232, 0.7767, 0.6673], ["Ag", "1a", 0, 0, 0], ["Ag", "2i", 0.1096, 0.8872, 0.3342], ["Ag", "2i", 0.3359, 0.6696, 1], ["Au", "2i", 0.4402, 0.5556, 0.3335]], "relaxed_in": "r²SCAN", "starting_structure": "a calculated one from the Alexandria database"}, "values": {"sites": {"Pd": {"Vzz_1e21_V_per_m2": 0.56, "asymmetry": 0.82, "isotope": "105Pd", "quadrupole_coupling_size_MHz": 8.94, "highest_NQR_line_MHz": 2.44}, "Ag1": {"Vzz_1e21_V_per_m2": -3.51, "asymmetry": 0.68}, "Ag2": {"Vzz_1e21_V_per_m2": 2.55, "asymmetry": 0.23}, "Ag3": {"Vzz_1e21_V_per_m2": -3.03, "asymmetry": 0.34}, "Au": {"Vzz_1e21_V_per_m2": 3.28, "asymmetry": 0.44, "Vzz_axis": "at 48° to its shortest bond (to Pd)", "isotope": "197Au", "quadrupole_coupling_size_MHz": 43.4, "highest_NQR_line_MHz": 22.4}}}, "ground_state": {"method": "r²SCAN", "program": "our DFT code", "energy_above_hull_meV_per_atom": 8, "magnetic_order": "none"}, "notes_on_the_results": {"notes": ["By Löwdin's projections in our DFT code, Au's d orbitals hold 9.78 electrons, and dxy + dx²−y² − (dxz + dyz)/2 − dz² is 0.00, with z along the axis of Vzz. These counts move charge from anions to cations, so they compare only between sites with like neighbours, and to about 0.03 electron. A positive imbalance makes Vzz more positive, but uneven p orbitals, which aren't counted, often outweigh it.", "The gradient at Pd is what is left of large parts that cancel. In our repeats of gradients over 0.3 × 10²¹ V/m² that passed our other checks, our DFT code's and VASP's sizes differed by over a quarter at 3 of 36 sites of Pd.", "The gradient at Au is less sure than the known error says. Those of linear gold(I) were 11 to 38% too small, and those of square-planar gold(III) up to 1.9 mm/s off, most of all where the measured one is near zero.", "At Pd, Ag1, Ag2 and Ag3, a coarser mesh of k-points may change the gradient by up to a quarter, or by 0.04 × 10²¹ V/m² where it is small.", "Where the asymmetry is near 1, Vzz's sign and axis say little."]}, "run_times": {"this_property": ["Our DFT code, r²SCAN single point with electric field gradients (9 atoms, 2,916 k-points): 84 s on 16 vCPUs (Intel Xeon).", "Our DFT code, r²SCAN single point with electric field gradients on a coarser k-mesh as a check (9 atoms, 1,372 k-points): 85 s on 16 vCPUs (Intel Xeon).", "Our DFT code, r²SCAN single point (9 atoms, 600 k-points): 29 s on 16 vCPUs (AMD EPYC).", "Together these used 53 vCPU-minutes."]}}